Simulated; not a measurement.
{"formula": "Rb2PaNpO6", "space_group": "P4/mmm", "property": "relaxed structure and formation energy", "method": {"name": "r²SCAN", "program": "dft", "known_error": "On compounds of Pa to Cm in our tests, with or without rVV10, it missed over 50 measured formation enthalpies by 0.07 to 0.08 eV per atom and 147 volumes by 2.2% on average."}, "notes": ["A learned potential took the relaxation's first steps, and DFT finished it. No distortion of lower symmetry was looked for, except any that an order of spins or orbitals brings, so the crystal may be unstable against one.", "The values with spin–orbit coupling rest on a further run, with no atom moved and the spins started along c. All the others leave it out. With Pa to Cm we haven't tested the coupling's effect on the formation energy against measurement, and it can differ much between functionals and between programs.", "The hull is built from a list of measured and predicted phases of these elements, in the same method. Most of those were relaxed by a learned potential and then loosely by DFT, which in a few left the potential's cell as it was.", "In our tests the cohesive energies of Th to Cm missed by up to 1 eV per atom.", "A label such as O1 counts that element's sites, in the structure's order.", "The formation energy is relative to bcc Rb, tetragonal Pa, α-Np and O₂ molecules.", "Our list of phases has no other structure of this formula, so none was compared.", "Few compounds of Pa have been made, so a missing competing phase is likelier than usual.", "A partly filled 5f shell has several states in r²SCAN, and a calculation can end in one that is up to 0.1 eV per atom above the lowest, with another gap and another ranking of the magnetic orders.", "The moments on neptunium are the spins alone, without the orbital moment, which opposes the spin and is usually as large or larger. The real moments on neptunium, and their order, may be quite different, or they may vanish.", "Protactinium and neptunium have no stable isotopes, so this crystal is radioactive.", "Its gap is called direct or indirect in the zone of the magnetic cell, which is twice as large as the crystal's primitive cell and folds its bands. r²SCAN puts the filled 5f levels of neptunium too high and the empty ones too low, so the real gap may be much wider than r²SCAN's, as it was by 1.5 to 2 eV in our tests of three dioxides.", "Its two gaps alone don't show whether spin–orbit coupling has inverted the bands.", "With spin–orbit coupling a gap in r²SCAN is usually too narrow, unless the bands are inverted, so it needn't be nearer the real one than the gap without.", "r²SCAN can choose the wrong magnetic order, or give one to a crystal that really has none."], "values": {"formation_energy_eV_per_atom": -3.136, "energy_above_hull_meV_per_atom": 44, "cohesive_energy_eV_per_atom": 6.06, "band_gap_eV": 0.73, "gap_is_direct": false, "least_direct_gap_eV": 0.77, "density_g_per_cm3": 7.45, "volume_Å3_per_atom": 16.38, "magnetic_order": "antiferromagnetic", "kind_of_order_is_decided_in_this_method": true, "net_moment_μB_per_formula_unit": 0.0, "formation_energy_with_spin_orbit_eV_per_atom": -3.155, "band_gap_with_spin_orbit_eV": 0.32, "dimensions_of_bonding": 3, "is_polar": false, "nearest_neighbours_Å": {"Np–O": 2.13, "Pa–O": 2.17, "Rb–O": 3.02}, "neighbours": {"Rb": "12 O (4 at 3.02, 4 at 3.08 and 4 at 3.11 Å) [RbO₁₂ cuboctahedron]", "Pa": "6 O (4 at 2.17 and 2 at 2.20 Å) [PaO₆ octahedron]", "Np": "6 O (2 at 2.13 and 4 at 2.17 Å) [NpO₆ octahedron]", "O1": "2 Np at 2.17 Å (180° apart) and 4 Rb at 3.02 Å", "O2": "2 Pa at 2.17 Å (180° apart) and 4 Rb at 3.11 Å", "O3": "1 Np at 2.13 Å, 1 Pa at 2.20 Å and 4 Rb at 3.08 Å"}, "shortest_distances_of_other_pairs_Å": {"Rb–Np": 3.72, "Rb–Pa": 3.8}, "lowest_mixture_of_other_formulas": [{"formula": "RbPaO3", "space_group": "Pm-3m", "share_of_atoms": 0.5, "formation_energy_eV_per_atom": -3.357, "structure_is_from": "the Materials Project"}, {"formula": "Rb2NpO4", "space_group": "I4/mmm", "share_of_atoms": 0.35, "formation_energy_eV_per_atom": -2.708, "structure_is_from": "the Materials Project"}, {"formula": "NpO2", "space_group": "Fm-3m", "share_of_atoms": 0.15, "formation_energy_eV_per_atom": -3.689, "structure_is_from": "the Materials Project"}], "energy_above_that_mixture_meV_per_atom": 44}, "structure": {"cell": {"a": 4.349, "c": 8.661}, "sites": [["Rb", "2g", 0, 0, 0.2574], ["Pa", "1c", 0.5, 0.5, 0], ["Np", "1d", 0.5, 0.5, 0.5], ["O", "2e", 0, 0.5, 0.5], ["O", "2f", 0, 0.5, 0], ["O", "2h", 0.5, 0.5, 0.2543]], "relaxed_in": "r²SCAN", "before_relaxation": {"source": "a calculated one from the Alexandria database", "space_group": "P4/mmm", "cell": {"a": 4.37, "c": 8.746}, "sites": [["Rb", "2g", 0, 0, 0.2563], ["Pa", "1c", 0.5, 0.5, 0], ["Np", "1d", 0.5, 0.5, 0.5], ["O", "2e", 0, 0.5, 0.5], ["O", "2f", 0, 0.5, 0], ["O", "2h", 0.5, 0.5, 0.2536]]}}, "notes_on_the_results": {"notes": ["Through its 6 O, Pa shares corners with 4 Pa (Pa–O–Pa 180°) and 2 Np. Through its 6 O, Np shares corners with 2 Pa and 4 Np (Np–O–Np 180°). That count leaves out Rb.", "A run with spin–orbit coupling can settle in several states, so it was started both afresh and from the saved density of a run without the coupling. The start from the density gives the values with the coupling, since it ended 70 meV per Np atom below the fresh start, which had no gap, or one under 0.05 eV. These starts can't rule out a still lower state. Each run that read the density was on the DFT code, and its time includes a repeat of the run that saved it."]}, "run_times": {"relaxation_and_ground_state": ["The learned potential PET-OMat, first guess at the structure, which DFT may not use (10 atoms): 13 s on 4 vCPUs (AMD EPYC).", "r²SCAN single point, 11 runs: from 8 s (10 atoms, 128 k-points, light settings) to 43 s (10 atoms, 512 k-points, spin-polarised) on 4 vCPUs (AMD EPYC), summing to 4.8 min.", "r²SCAN single point, 6 runs (20 atoms, spin-polarised): from 20 s (64 k-points, light settings) to 44 s (256 k-points) on 16 vCPUs, summing to 3.0 min.", "r²SCAN relaxation, 2 runs (spin-polarised): 38 s (10 atoms, 216 k-points, 6 steps) and 57 s (20 atoms, 256 k-points, 3 steps) on 16 vCPUs.", "r²SCAN single point with band energies, 2 runs (20 atoms, 256 k-points, spin-polarised): 72 s (bands at 58 k-points) and 72 s (bands at 10 k-points) on 16 vCPUs (Intel Xeon).", "r²SCAN single point with band energies (20 atoms, 32 k-points, bands at 10 k-points, spin-polarised): 47 s on 4 vCPUs (AMD EPYC).", "r²SCAN+SOC single point with band energies (20 atoms, 32 k-points, bands at 10 k-points): 66 s on 16 vCPUs (AMD EPYC).", "r²SCAN+SOC single point with band energies, 2 runs (20 atoms, 32 k-points): 14 min (bands at 10 k-points) and 28 min (with a search for the band edges over many further k-points) on 4 vCPUs (Intel Xeon).", "Together these used 5.3 vCPU-hours."]}}